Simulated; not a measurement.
{"formula": "CuNi2Te3", "space_group": "P2_1/m", "property": "band gap", "method": {"name": "HSE06, without phonons or spin–orbit coupling", "program": "dft", "known_error": "In our tests HSE06 closed several narrow gaps, of up to 0.3 eV, and an optical one of 0.75 eV. A zero can also be false where the real crystal has a lower symmetry."}, "notes": ["The calculation keeps the crystal's symmetry, so it could miss a gap that needs orbitals or charges to order, or atoms to pair."], "structure": {"cell": {"a": 7.494, "b": 3.603, "c": 9.835, "beta": 107.2}, "sites": [["Cu", "2e", 0.1037, 0.25, 0.0872], ["Ni", "2e", 0.5433, 0.25, 0.4278], ["Ni", "2e", 0.7145, 0.25, 0.7036], ["Te", "2e", 0.0743, 0.25, 0.818], ["Te", "2e", 0.2269, 0.25, 0.4782], ["Te", "2e", 0.4556, 0.25, 0.1716]], "relaxed_in": "r²SCAN+rVV10", "starting_structure": "a calculated one from the Open Quantum Materials Database"}, "values": {"band_gap_eV": 0.0, "band_gap_with_spin_orbit_eV": null}, "ground_state": {"method": "r²SCAN+rVV10", "program": "dft", "energy_above_hull_meV_per_atom": 75, "band_gap_eV": 0.0, "band_gap_with_spin_orbit_eV": 0.0, "magnetic_order": "none"}, "notes_on_the_results": {"notes": ["HSE06 with spin–orbit coupling wasn't run, since so plain a metal would have no gap with it either."]}, "run_times": {"this_property": ["HSE06 single point with band energies (12 atoms, 70 k-points, bands at 11 k-points): 1.9 min on 16 vCPUs (Intel Xeon).", "HSE06 single point (12 atoms, 70 k-points): 67 s on 16 vCPUs (Intel Xeon).", "Together these used 48 vCPU-minutes."]}}